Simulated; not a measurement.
{"material": "amorphous SiO₂/largely crystalline HfO₂ with an oxide layer of 75% Li and 25% Al", "family": "dipole layers between amorphous silica and largely crystalline hafnia", "design": {"dopant": "Al", "codopant": "Li", "share": 75}, "added_cations_1e14_per_cm2": {"Al": 1.81, "Li": 5.44}, "method": "Learned potentials made this structure. NEP89 quenched the two films, and PET-MAD relaxed them, and then, with every mass set to 25 u, melted the middle of the stack at 5000 K, held it at 3200 K for 4.5 ps, cooled it to 1400 K in 9 ps and then to 100 K, and relaxed it. r²SCAN at 500 eV (PAW, Γ point, dipole correction) then relaxed it for up to 12 steps, towards 0.12 eV/Å. Atoms tagged 0 stayed where the potentials put them, and those tagged 2 moved as one body. The undoped stacks' and crystalline oxides' values were calculated beforehand in the DFT code, with the same PAW files. A threshold shift is the vacuum step of a blank, which is the same stack with a layer of HfO₂, less this stack's.", "check_against_measurements": "This method missed its check: for six elements, differences between mean shifts were 0.32 V off, where 0.25 was allowed and predicting no change gives 0.44. That supports a large change's direction, and not its size. The other quantities are unchecked. Measured with Al alone, in other stacks: +40 mV for each 10¹⁴/cm² (Suarez-Segovia et al., IEEE Electron Device Letters), and +0.12 V for 0.56 nm of its oxide (Zheng et al., IEEE Transactions on Electron Devices, 2022). No measured shift was compared for Li.", "limits": "There is no silicon channel, gate metal or fixed charge, and the layer was put at the interface by hand. The potentials have no explicit long-range electrostatics. PET-MAD's energies favour large dipoles more than r²SCAN's do, so it probably exaggerates differences between layers. The slab's free faces can set its gap. The melt's height is fixed by an assumed volume for each oxide, which the added thickness mostly repeats.", "note": "This is one small glass. Its step scatters from glass to glass by 0.6 to 1.2 V, depending on the layer, so only the mean of many is a prediction. A state's shares are as the DFT code divides it among the atoms, and another division would give other shares.", "zero_of_the_shifts": "The blank only adds HfO₂ to HfO₂, which should shift nothing, yet its vacuum step lies 0.26 ± 0.05 V from that of the stack with no layer, for an unknown cause. So the zero of these shifts is unsure by about that much, and those from the blank were mostly more negative than the measured ones.", "threshold_shift_of_all_cells_V": {"mean": -0.633, "standard_error": 0.081, "cells": 126, "mean_from_the_stack_with_no_layer": -0.372}, "r2SCAN": {"vacuum_step_hafnia_less_silica_eV": -1.191, "slab_gap_eV": 4.223, "highest_filled_state_shares": {"O": 0.96, "Si": 0.02, "Hf": 0.01, "Li": 0.0, "Al": 0.01}, "lowest_empty_state_shares": {"O": 0.38, "Si": 0.0, "Hf": 0.61, "Li": 0.0, "Al": 0.0}, "threshold_shift_V": -0.634, "largest_force_left_eV_per_angstrom": 0.06, "dopants": {"Al": {"effective_coordination_number": 3.93, "oxygen_bond_angstrom": 1.761, "share_of_its_oxygens_on_Si": 0.88, "share_of_its_oxygens_on_Hf": 0.12}, "Li": {"effective_coordination_number": 2.99, "oxygen_bond_angstrom": 1.976, "share_of_its_oxygens_on_Si": 0.73, "share_of_its_oxygens_on_Hf": 0.47}}, "Si_O_Si_bridges": 39, "oxygens_on_one_Si": 18, "O_O_bonds": 0}, "structure_from_the_learned_potentials": {"cell_angstrom": [10.5, 10.5, 28.0], "elements": "O Si O O O O O O Si Si O O O Si O O O Si O O Si O O O Si Si O Si Si Si Si O O O O O O Si Si O Si O Si O O O O O Si Si O O O Si O O O Si O O Si O Si O O Si Si O O O O O Hf O O O Hf O O O O O O O O O Hf O Hf O O O O O O O Hf O O O O O Hf O Hf O O O Hf O Hf Hf Hf O O O Hf O Hf Hf O O O Hf Hf O Hf O Hf O O Hf O O O Hf O Hf Hf Hf O Hf O O O O O Li Li Al Al Li Li O O Li O Li", "tags": "11000011000111110101000110110001100010001001010111000100100101010110100021211122221122221212212211122111121222221212111121122122212211111212211111111111111111", "positions_angstrom": [[6.434, 0.657, 14.377], [0.696, 1.3, 9.568], [7.84, 9.416, 5.922], [8.157, 5.403, 7.711], [1.144, 0.239, 6.169], [3.814, 4.537, 5.909], [6.212, 8.552, 10.551], [6.7, 0.823, 10.002], [5.002, 1.686, 6.444], [2.759, 5.348, 6.872], [5.724, 2.92, 5.698], [7.204, 3.197, 14.838], [4.283, 10.338, 9.974], [5.032, 2.773, 11.978], [7.08, 6.434, 12.067], [4.49, 7.271, 12.176], [7.448, 3.324, 9.22], [10.327, 3.984, 11.142], [1.737, 1.59, 8.291], [3.826, 1.661, 11.903], [8.158, 5.497, 6.084], [0.932, 2.723, 5.971], [3.029, 6.828, 6.29], [9.48, 4.885, 10.026], [0.124, 8.085, 11.83], [9.995, 9.21, 8.974], [9.903, 8.494, 10.402], [1.71, 1.875, 16.11], [6.322, 9.556, 6.488], [4.019, 7.942, 6.906], [8.679, 4.283, 8.762], [5.401, 5.898, 10.201], [1.338, 4.374, 11.4], [1.177, 5.092, 6.771], [6.14, 9.698, 8.106], [0.122, 8.522, 5.926], [2.995, 0.888, 16.504], [4.744, 5.787, 8.768], [5.435, 4.437, 6.153], [9.903, 0.354, 9.024], [5.82, 7.08, 11.316], [5.652, 0.36, 5.828], [0.051, 3.935, 6.549], [8.215, 5.623, 14.616], [9.838, 3.474, 7.943], [5.22, 3.067, 10.37], [8.956, 8.503, 7.962], [1.754, 0.626, 10.594], [3.258, 0.306, 11.187], [6.19, 2.286, 9.349], [4.578, 7.365, 8.343], [5.369, 8.294, 6.074], [9.338, 4.465, 5.595], [7.272, 1.895, 13.825], [8.583, 6.984, 5.684], [2.973, 9.179, 6.815], [9.359, 4.183, 12.459], [1.333, 9.26, 6.772], [5.412, 1.902, 7.99], [4.468, 3.855, 12.984], [9.041, 8.372, 6.34], [6.581, 2.307, 12.394], [1.845, 1.586, 6.671], [10.323, 2.412, 10.479], [5.596, 4.886, 7.715], [8.112, 4.337, 15.594], [5.824, 9.883, 9.692], [3.397, 1.702, 6.262], [1.636, 7.515, 11.578], [3.217, 5.222, 8.455], [0.969, 8.95, 8.329], [6.674, 5.241, 5.454], [6.405, 7.753, 22.119], [0.921, 1.64, 14.69], [10.362, 6.015, 22.493], [3.954, 5.959, 18.861], [10.18, 10.492, 14.164], [8.861, 2.369, 18.874], [2.303, 9.511, 22.54], [5.108, 9.502, 22.489], [2.622, 4.256, 20.716], [10.402, 4.266, 20.529], [6.478, 6.426, 18.573], [5.89, 0.456, 17.092], [2.304, 6.005, 22.534], [7.878, 0.756, 20.728], [6.404, 0.754, 22.116], [7.55, 9.507, 22.546], [2.831, 4.578, 17.61], [10.409, 0.758, 20.533], [7.186, 7.984, 16.443], [10.354, 2.518, 22.483], [2.628, 0.756, 20.725], [3.187, 9.736, 12.329], [5.159, 7.748, 20.531], [7.88, 7.761, 20.735], [7.096, 9.865, 15.742], [7.608, 4.508, 17.167], [8.496, 0.346, 16.849], [5.151, 4.252, 20.523], [2.298, 2.51, 22.535], [3.938, 9.664, 18.916], [7.38, 0.786, 18.541], [0.687, 9.71, 15.783], [5.821, 4.454, 18.394], [10.41, 7.772, 20.54], [6.173, 2.414, 18.588], [7.874, 4.262, 20.723], [3.742, 6.005, 21.006], [7.545, 2.507, 22.534], [8.992, 6.011, 21.019], [1.154, 4.259, 22.113], [2.421, 8.405, 16.096], [5.157, 0.749, 20.528], [1.394, 8.914, 18.18], [5.107, 5.998, 22.485], [5.004, 7.937, 18.377], [9.059, 9.557, 18.944], [0.616, 7.027, 18.399], [8.016, 7.74, 18.231], [5.103, 2.506, 22.482], [4.733, 4.508, 16.771], [2.075, 6.629, 16.977], [1.16, 7.761, 22.123], [1.155, 0.76, 22.118], [9.79, 7.71, 17.137], [3.744, 9.506, 21.011], [7.55, 6.004, 22.544], [8.988, 2.511, 21.009], [6.625, 9.195, 18.748], [10.36, 9.519, 22.504], [3.738, 2.506, 21.005], [0.667, 1.609, 17.371], [9.615, 3.817, 16.008], [4.318, 8.406, 16.59], [0.005, 10.234, 17.627], [8.635, 9.347, 14.601], [6.4, 4.255, 22.111], [4.249, 0.997, 18.061], [8.996, 9.511, 21.023], [2.629, 7.758, 20.728], [9.58, 4.042, 18.06], [3.542, 2.836, 18.717], [9.188, 6.005, 18.895], [2.241, 3.41, 16.113], [0.236, 9.509, 12.624], [2.525, 7.862, 14.291], [8.783, 7.481, 15.264], [8.279, 1.58, 11.246], [3.006, 8.057, 12.631], [8.524, 5.802, 12.823], [2.002, 5.918, 10.676], [10.141, 3.052, 14.174], [0.903, 4.882, 18.232], [9.742, 7.03, 12.647], [2.639, 3.645, 12.512], [8.837, 1.509, 13.515], [4.844, 4.161, 14.798]]}, "structure_after_r2SCAN": {"cell_angstrom": [10.5, 10.5, 28.0], "elements": "O Si O O O O O O Si Si O O O Si O O O Si O O Si O O O Si Si O Si Si Si Si O O O O O O Si Si O Si O Si O O O O O Si Si O O O Si O O O Si O O Si O Si O O Si Si O O O O O Hf O O O Hf O O O O O O O O O Hf O Hf O O O O O O O Hf O O O O O Hf O Hf O O O Hf O Hf Hf Hf O O O Hf O Hf Hf O O O Hf Hf O Hf O Hf O O Hf O O O Hf O Hf Hf Hf O Hf O O O O O Li Li Al Al Li Li O O Li O Li", "tags": "11000011000111110101000110110001100010001001010111000100100101010110100021211122221122221212212211122111121222221212111121122122212211111212211111111111111111", "positions_angstrom": [[6.224, 0.604, 14.054], [0.692, 1.295, 9.552], [7.84, 9.416, 5.922], [8.157, 5.403, 7.711], [1.144, 0.239, 6.169], [3.814, 4.537, 5.909], [6.185, 8.589, 10.541], [6.673, 0.851, 9.996], [5.002, 1.686, 6.444], [2.759, 5.348, 6.872], [5.724, 2.92, 5.698], [7.044, 3.098, 14.661], [4.257, 10.366, 9.933], [4.896, 2.868, 11.835], [7.11, 6.475, 11.981], [4.517, 7.307, 12.204], [7.448, 3.324, 9.22], [10.325, 3.969, 11.104], [1.737, 1.59, 8.291], [3.746, 1.705, 11.831], [8.158, 5.497, 6.084], [0.932, 2.723, 5.971], [3.029, 6.828, 6.29], [9.486, 4.899, 10.01], [0.141, 8.002, 11.746], [9.995, 9.21, 8.974], [9.868, 8.433, 10.36], [1.484, 1.796, 15.838], [6.322, 9.556, 6.488], [4.019, 7.942, 6.906], [8.679, 4.283, 8.762], [5.37, 5.918, 10.209], [1.33, 4.354, 11.371], [1.177, 5.092, 6.771], [6.14, 9.698, 8.106], [0.122, 8.522, 5.926], [2.718, 0.742, 16.235], [4.744, 5.787, 8.768], [5.435, 4.437, 6.153], [9.903, 0.354, 9.024], [5.816, 7.115, 11.294], [5.652, 0.36, 5.828], [0.051, 3.935, 6.549], [8.071, 5.542, 14.452], [9.838, 3.474, 7.943], [5.1, 3.125, 10.228], [8.956, 8.503, 7.962], [1.717, 0.589, 10.576], [3.231, 0.314, 11.152], [6.168, 2.309, 9.338], [4.578, 7.365, 8.343], [5.369, 8.294, 6.074], [9.338, 4.465, 5.595], [7.095, 1.851, 13.59], [8.583, 6.984, 5.684], [2.973, 9.179, 6.815], [9.324, 4.123, 12.394], [1.333, 9.26, 6.772], [5.412, 1.902, 7.99], [4.334, 3.968, 12.815], [9.041, 8.372, 6.34], [6.447, 2.421, 12.213], [1.845, 1.586, 6.671], [10.314, 2.409, 10.444], [5.596, 4.886, 7.715], [7.962, 4.236, 15.39], [5.802, 9.916, 9.68], [3.397, 1.702, 6.262], [1.658, 7.486, 11.424], [3.217, 5.222, 8.455], [0.969, 8.95, 8.329], [6.674, 5.241, 5.454], [6.091, 7.622, 21.774], [0.7, 1.561, 14.425], [10.047, 5.884, 22.148], [3.698, 5.832, 18.543], [9.943, 10.416, 13.946], [8.598, 2.22, 18.547], [1.989, 9.38, 22.195], [4.794, 9.372, 22.144], [2.308, 4.125, 20.371], [10.088, 4.136, 20.184], [6.229, 6.31, 18.249], [5.632, 0.347, 16.749], [1.99, 5.874, 22.189], [7.563, 0.626, 20.383], [6.089, 0.623, 21.771], [7.235, 9.376, 22.201], [2.609, 4.484, 17.294], [10.094, 0.627, 20.188], [6.97, 7.854, 16.098], [10.039, 2.387, 22.138], [2.313, 0.625, 20.38], [3.199, 9.735, 12.287], [4.844, 7.617, 20.186], [7.566, 7.63, 20.39], [6.806, 9.73, 15.386], [7.428, 4.372, 16.946], [8.237, 0.225, 16.497], [4.837, 4.122, 20.178], [1.983, 2.379, 22.19], [3.648, 9.521, 18.576], [7.124, 0.654, 18.18], [0.401, 9.675, 15.58], [5.606, 4.33, 18.101], [10.096, 7.641, 20.195], [5.886, 2.269, 18.279], [7.56, 4.131, 20.378], [3.428, 5.874, 20.661], [7.23, 2.376, 22.189], [8.678, 5.88, 20.674], [0.84, 4.128, 21.768], [2.204, 8.436, 15.883], [4.843, 0.618, 20.183], [1.082, 8.876, 17.949], [4.792, 5.868, 22.14], [4.741, 7.806, 18.041], [8.755, 9.452, 18.613], [0.375, 6.957, 18.097], [7.762, 7.61, 17.878], [4.788, 2.375, 22.137], [4.538, 4.424, 16.481], [1.89, 6.638, 16.734], [0.846, 7.63, 21.778], [0.84, 0.629, 21.772], [9.557, 7.589, 16.822], [3.429, 9.375, 20.666], [7.235, 5.873, 22.199], [8.673, 2.38, 20.664], [6.347, 9.062, 18.387], [10.045, 9.388, 22.159], [3.424, 2.376, 20.66], [0.43, 1.607, 17.11], [9.459, 3.705, 15.776], [4.137, 8.369, 16.251], [-0.264, 10.226, 17.406], [8.376, 9.257, 14.267], [6.086, 4.124, 21.766], [4.021, 0.878, 17.769], [8.682, 9.38, 20.678], [2.314, 7.628, 20.383], [9.409, 3.911, 17.825], [3.259, 2.716, 18.384], [8.947, 5.883, 18.574], [2.066, 3.31, 15.783], [0.227, 9.429, 12.529], [2.306, 7.828, 14.109], [8.615, 7.44, 15.023], [8.31, 1.621, 11.153], [2.977, 8.05, 12.525], [8.513, 5.753, 12.711], [2.056, 5.839, 10.602], [9.978, 2.982, 13.97], [0.704, 4.821, 17.926], [9.793, 6.919, 12.566], [2.505, 3.601, 12.599], [8.643, 1.445, 13.235], [4.817, 4.28, 14.574]]}, "run_times": ["melt and quench of 2 cells with the learned potential PET-MAD, 64 runs (158 atoms): 1,994 to 8,509 s each on 4 vCPUs (AMD EPYC, Intel Xeon).", "r²SCAN relaxation, 126 runs (158 atoms): 89 to 1,089 s each on 16 vCPUs (AMD EPYC, Intel Xeon).", "HSE06 single point, 4 runs (158 atoms): 384 to 628 s each on 16 vCPUs (AMD EPYC, Intel Xeon)."]}